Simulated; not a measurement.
{"step": "Rh(CH2CHCH2)(CO)2* → Rh(CH2CHCH2)(CO)* + CO*", "covered_by": "CH3CH(CH2)CH3*, 2 in the cell, or 2.0 a nm²", "abbreviations": {"CH3CH(CH2)CH3": "isobutyl, C4H9"}, "face": "RhAl(110)", "about": "Part of a network of reactions for the thermal atomic layer deposition of RhAl on itself. The slab was cut from the crystal at rev-vdW-DF2's lattice (a = 2.990 Å), and is 6.4 Å thick, with its lowest 50% of atoms held and Al and Rh outermost. In rev-vdW-DF2 it had the lowest surface energy of 8 endings of 5 low-index faces that aren't polar, each in its smallest cell, at chemical potentials midway between those of the film's equilibria with its two neighbouring solids. In rev-vdW-DF2's tests of this slab with Cl, CO and an adatom, a finer k-mesh than the energies' moved an energy of adsorption by up to 0.04 eV (2.3%), a wider cell (where the site was the same) by 0.009 eV (0.5%), and more held layers by 0.06 eV (3.7%), where the percentages are of those energies' mean size.", "method": "Plane-wave PAW DFT in our DFT code. rev-vdW-DF2 made the structures and vibrations, from starts that learned potentials proposed, and r²SCAN+rVV10, optB88-vdW and RPBE are single points on those structures. optB88-vdW is close kin to rev-vdW-DF2, so their agreement shows little. RPBE has no dispersion, so it binds large fragments too weakly, to the slab and to each other. A star marks what is adsorbed. Energies are electronic, with no zero-point energy unless they say so. PET-MAD ran with D3 dispersion. The slab is Al32Rh32, with its lowest 32 atoms held, in a cell of 1.01 nm² by 25 Å, with a dipole correction. Its k-mesh is 2×2 shifted for structures and 3×3 for energies, which are extrapolated from a Gaussian smearing of 0.2 eV. Each energy had a search for lower electronic states. rev-vdW-DF2's also tested for a magnet, and the other methods have spin only where it found one. In a bond or a structure the slab's atoms are marked (s) and the layer's (l), and z is from the slab's highest atom under the layer alone. Atoms count as bonded within 1.22 times the sum of their covalent radii plus 0.1 Å, and hollows of different stacking aren't told apart. Wavenumbers are with the slab held still, so by the reduced mass the stretch of a bond to one of its atoms is too low, by up to about half where that atom is much the lighter. The layer is held still too, so the stretch of a heavy atom's bond to one of its light atoms can be several times too low. The layer's copies are spectators, and whatever the equation names is added to them. Every structure has that same count, which stay whole on the slab but are arranged anew, and its energy is taken against the layer alone, as its own search arranged it, which needn't be the lowest way. What is added can squeeze the spectators into the rest of a small cell, which can cost more than on a wide face at this coverage. Only a metal atom that is added, bare or in a complex, may bond to spectators, and not if one of its ligands is their like. Any other bond to one counts as another species, and so as another step. Whether such a layer would form, or last at a process's temperature, isn't tested here. Each reactant and product is at its lowest found, in a cell of its own with the whole layer. But Rh(CH2CHCH2)(CO)2* was sought by landing the free molecule, so a lower form may lie behind a barrier. A path may pass through such a form, and the values still count from the given one.", "the_layer_alone_in_rev-vdW-DF2": {"copies_by_their_bonds": {"C to 1 Rh": 2}}, "search": "The learned potential PET-MAD began 18 scans and 40 guesses with the bonds half made, tried tops in 64 further arrangements of the spectators, and refined the lowest. DFT tried 3 of its lowest paths, and a lower one may exist. Moves between sites, of the spectators too, are taken to be faster than the step.", "known_errors": ["Against 15 barriers of small molecules on Ru, Rh, Ir and NiAl, derived from measurements (three are those of functionals that match molecular beams, one of them RPBE), the mean absolute error was 0.41 eV (46% of the mean size) in rev-vdW-DF2, 0.50 (55%) in r²SCAN+rVV10, 0.35 (39%) in optB88-vdW and 0.16 (18%) in RPBE. On average rev-vdW-DF2 put the 7 from the gas 0.56 eV (77%) too low, the 5 splittings on the surface 0.29 eV (31%) too low and the 3 recombinations 0.28 eV (22%) too high. In rev-vdW-DF2, 29 differences between them of over 0.2 eV (0.87 on average) were 58% off, and 86% had the right sign. So rev-vdW-DF2 missed our pass mark (0.2 eV and 25%, with differences under 50% off and 85% right in sign). RPBE met it. Trends between faces are barely tested. No measured case had a halogen, a precursor or a large ligand, or was on Mo or a silicide.", "In all 26 whole reactions that were checked against tabulated enthalpies (of metal halides, carbonyls and RuO₄), all four methods put the way from the gaseous precursor to the film too far uphill, by a mean 1.6 to 1.9 eV a molecule (47% to 57% of the mean size). Their spread doesn't show this error, and how it's shared among the steps is unknown.", "That check is of clean faces. Among spectators only two values were checked, water's binding among O on Ru and CO's barrier to burning among O on Rh (with 0.44 of a layer, against the measured 0.5), and the mean absolute error was 0.18 eV (20% of the mean size) in rev-vdW-DF2, 0.33 (37%) in r²SCAN+rVV10, 0.18 (21%) in optB88-vdW and 0.27 (30%) in RPBE. These are too few for a pass.", "A lower arrangement may exist. A fragment that is no step's reactant has seldom had such a start.", "Of 161 random states and tops on covered faces, a search twice as long from another seed found one lower by over 0.1 eV for 29 (18%), by 1.12 eV at most, and only a higher one for 25. It found one for 1 of the 2 that had none.", "In 14 random cases with no spin in the narrower cells, VASP's r²SCAN+rVV10 gave the saddles' heights over their two ends within 0.008 eV of this program's on average (1.0% of their mean size), and 0.04 eV at worst."], "outcome": "The top is a saddle that was converged on DFT's forces, with a negative curvature along its mode. DFT relaxations from its two sides gave the structures before and after it. Those could stop at 0.05 eV/Å, so either may be a shelf and no true minimum.", "top_above_the_reactants_eV": {"covered": {"rev-vdW-DF2": 0.32, "r²SCAN+rVV10": 0.38, "optB88-vdW": 0.26, "RPBE": -0.13, "range": "0.51 eV, 187% of their mean size (0.12 eV without RPBE)"}, "clean": {"rev-vdW-DF2": 0.28, "r²SCAN+rVV10": 0.27, "optB88-vdW": 0.26, "RPBE": 0.2}}, "top_above_the_free_molecule_eV": {"covered": {"rev-vdW-DF2": -2.75, "r²SCAN+rVV10": -3.15, "optB88-vdW": -2.83, "RPBE": -0.98, "range": "2.17 eV, 89% of their mean size (0.40 eV without RPBE)", "signs": "agree"}, "clean": {"rev-vdW-DF2": -2.67, "r²SCAN+rVV10": -3.05, "optB88-vdW": -2.63, "RPBE": -1.27}}, "rise_of_the_top_from_the_clean_face_eV": {"rev-vdW-DF2": -0.08, "r²SCAN+rVV10": -0.09, "optB88-vdW": -0.2, "RPBE": 0.29, "range": "0.49 eV, 297% of their mean size (0.12 eV without RPBE)", "signs": "differ, but only by RPBE's"}, "entrance": "PET-MAD pressed the molecule through the layer onto the slab and lifted it off in several ways, and DFT relaxed only the highest point of the lowest one or two, with the height of its centre held and springs that keep its bonds from stretching far, which can raise it. A point whose layer then moved by over 0.8 Å is passed over, so the easiest way in may be lower. It lay 6.9 Å from the slab, and at -0.11 eV against the free molecule in rev-vdW-DF2. So no clear barrier over the gas was seen, but the potential may hide one further in. The layer moved by up to 0.3 Å in that relaxation, so a point further in may lie higher.", "rates": {"about": "By transition-state theory, at kT/h over the highest in free energy of the top and the two sides, with no tunnelling, diffusion or count of equivalent paths. Where two fragments meet, a constant is per site, and is to be multiplied by both coverages. The adsorbate's atoms vibrate harmonically on a rigid slab, with imaginary modes and those under 50 cm⁻¹ raised to that, which understates the entropy of what is loosely bound. They leave out the layer's own vibrations and the entropy of its arrangements. The products apart have no energy here, so no rise to them is counted.", "°C": [200, 300, 400], "forward": {"rev-vdW-DF2_zero_point_change_to_the_top_eV": 0.0, "rev-vdW-DF2_prefactor_over_the_top_at_300_°C_per_s": "3.7e+13", "log10_rate_constant_per_s": {"rev-vdW-DF2": [10.0, 10.7, 11.1], "r²SCAN+rVV10": [9.4, 10.2, 10.7], "optB88-vdW": [10.7, 11.2, 11.6], "RPBE": [13.0, 13.1, 13.1], "range": [3.6, 2.9, 2.4], "range_without_RPBE": [1.3, 1.0, 0.9]}}, "from_the_gas": {"about": "Of an ideal gas that is trapped at every collision, and then either leaves or takes this step, on 15 sites a nm². It assumes a free way to where the path begins, which may be a ready hole in the layer, so the real chance may be orders of magnitude lower.", "collisions_per_site_and_s_at_10_Pa": [5700.0, 5200.0, 4800.0], "log10_chance_per_collision_if_the_way_in_is_free": {"rev-vdW-DF2": [0.0, 0.0, 0.0], "r²SCAN+rVV10": [0.0, 0.0, 0.0], "optB88-vdW": [0.0, 0.0, 0.0], "RPBE": [0.0, -0.1, -0.6], "range": [0.0, 0.1, 0.6], "range_without_RPBE": [0.0, 0.0, 0.0]}}}, "in_rev-vdW-DF2": {"apart": {"Rh(CH2CHCH2)(CO)2*": "Rh to 2 Al and 2 Rh; C to 1 Rh (×3)"}, "along_the_path": {"before": {"eV_against_the_top_on_the_structures_mesh": -0.17, "parting_Rh1–C10_Å": 2.08, "bonded": "Rh to 1 Al and 2 Rh; C to 1 Rh (×2)"}, "top": {"eV_against_the_top_on_the_structures_mesh": 0.0, "parting_Rh1–C10_Å": 2.6, "bonded": "Rh to 2 Al and 2 Rh; C to 1 Rh (×2)"}, "after": {"eV_against_the_top_on_the_structures_mesh": -0.47, "parting_Rh1–C10_Å": 3.65, "bonded": "Rh to 2 Al and 2 Rh; C to 1 Rh (×2)"}}, "at_the_top": {"bonds_to_the_slab_Å": {"Rh1–Al(s)": [2.42, 3.13], "Rh1–Rh(s)": [2.68, 3.08], "C10–Rh(s)": [1.9], "C12–Rh(s)": [2.04]}, "own_bonds_Å": {"Rh1–C2": 2.18, "Rh1–C5": 2.16, "C2–C5": 1.42, "Rh1–C7": 2.22, "C5–C7": 1.41, "C10–O11": 1.17, "Rh1–C12": 1.98, "C12–O13": 1.19}, "bader_charge_e": -0.77, "bader_charges_e": {"Rh1": -0.12, "C2": -0.11, "C5": -0.05, "C7": -0.12, "C10": 0.86, "O11": -1.13, "C12": 0.78, "O13": -1.13}, "work_function_eV": {"the_layer_alone": 4.48, "with_it": 4.33}, "wavenumbers_cm-1": "81i 60 69 77 80 92 115 140 155 218 290 325 362 370 405 413 417 436 476 497 705 747 887 910 921 951 1005 1186 1216 1373 1451 1476 1764 1891 3026 3039 3065 3114 3131", "to_the_nearest_spectators_Å": ["O13–H(l) 2.31", "H8–H(l) 2.42"], "structure_Å": "Rh1 0.00 0.00 2.00; C2 -0.03 -1.52 3.56; H3 0.63 -2.31 3.19; H4 -1.02 -1.85 3.92; C5 0.53 -0.32 4.07; H6 -0.05 0.32 4.74; C7 1.69 0.17 3.43; H8 2.41 -0.52 3.01; H9 2.06 1.17 3.67; C10 0.08 2.59 2.02; O11 0.05 2.99 3.12; C12 -1.97 0.17 1.99; O13 -2.79 0.24 2.85; Al(s) -0.71 -2.34 0.05; Al(s) 1.07 0.00 -0.17; Rh(s) -1.74 0.09 -0.04; Rh(s) 0.12 2.45 0.14; H(l) -4.58 1.65 2.49; H(l) 3.65 -2.37 3.97"}}, "notes": ["Where a top lies below the reactants or the products, the barrier is only the rise to the higher of those."], "run_times": ["a search for a fragment's layers with the learned potential PET-MAD (168 atoms): 3,981 s on 16 vCPUs (AMD EPYC).", "anneals by molecular dynamics, and relaxations with a learned potential, and not DFT (90 atoms): 134 s on one shared H100.", "relaxations with a learned potential, and not DFT (90 atoms): 1 s on one shared H100.", "rev-vdW-DF2 relaxation of a slab in our DFT code, 5 runs (90 atoms): 82 to 245 s each on 16 vCPUs (AMD EPYC, Intel Xeon).", "rev-vdW-DF2 single point on a slab in our DFT code, with a search for lower electronic states, 3 runs (90 to 103 atoms): 20 to 814 s each on 16 vCPUs (AMD EPYC, Intel Xeon).", "a search for a fragment's poses with the learned potential PET-MAD (77 atoms): 790 s on 16 vCPUs (AMD EPYC).", "a search for a step's saddles with the learned potential PET-MAD, 2 runs (77 to 103 atoms): 437 to 1,545 s each on 16 vCPUs (AMD EPYC, Intel Xeon).", "a search for a fragment's poses among spectators with the learned potential PET-MAD (103 atoms): 873 s on 16 vCPUs (AMD EPYC).", "rev-vdW-DF2 search for a saddle and its ends in our DFT code, with the learned potential PET-MAD choosing the steps (103 atoms): 617 s on 16 vCPUs (AMD EPYC).", "r²SCAN+rVV10 single point on a slab in our DFT code, with a search for lower electronic states, 2 runs (90 to 103 atoms): 142 to 256 s each on 16 vCPUs (AMD EPYC, Intel Xeon).", "optB88-vdW single point on a slab in our DFT code, with a search for lower electronic states, 2 runs (90 to 103 atoms): 56 to 73 s each on 16 vCPUs (AMD EPYC, Intel Xeon).", "RPBE single point on a slab in our DFT code, with a search for lower electronic states, 2 runs (90 to 103 atoms): 45 to 46 s each on 16 vCPUs (AMD EPYC, Intel Xeon).", "rev-vdW-DF2 force constants of an adsorbate by finite differences in our DFT code, 3 runs (103 atoms): 250 to 879 s each on 16 vCPUs (AMD EPYC, Intel Xeon)."]}